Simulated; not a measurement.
{"formula": "HgCdGeSe4", "space_group": "I-4", "property": "band gap under pressure", "method": {"name": "r²SCAN+rVV10, from cells of slightly less and more volume with the shape and atoms relaxed, at 0 K", "program": "dft", "known_error": "In our tests of r²SCAN on nine mostly stiff crystals without moments, the gap's dE/d ln V was on average 1.0 eV from the measured one and its dE/dP 7 meV per GPa, though a soft crystal's error per GPa can be many times that."}, "notes": ["The slopes leave out spin–orbit coupling, which can change them.", "The remaining notes are on the crystal's structure and ground state.", "Without spin–orbit coupling, a narrow gap in r²SCAN+rVV10 of a compound of Sb, Te, Hg or Tl can be too wide as well as too narrow.", "With spin–orbit coupling a gap in r²SCAN+rVV10 is usually too narrow, so it needn't be nearer the real one than the gap without."], "caution": "Some of these results are doubtful; see the notes after them.", "structure": {"cell": {"a": 5.714, "c": 11.306}, "sites": [["Hg", "2a", 0, 0, 0], ["Cd", "2c", 0, 0.5, 0.25], ["Ge", "2d", 0, 0.5, 0.75], ["Se", "8g", 0.1926, 0.2386, 0.6189]], "relaxed_in": "r²SCAN+rVV10", "starting_structure": "a calculated one from the Open Quantum Materials Database"}, "values": {"gap_slope_with_pressure_meV_per_GPa": 16.6, "gap_slope_with_log_volume_eV": -0.63, "least_direct_gap_slope_with_log_volume_eV": -0.63, "hydrostatic_bulk_modulus_GPa": 37.8}, "ground_state": {"method": "r²SCAN+rVV10", "program": "dft", "energy_above_hull_meV_per_atom": 0, "band_gap_eV": 1.12, "band_gap_with_spin_orbit_eV": 1.01, "magnetic_order": "none"}, "notes_on_the_results": {"notes": ["With 2% less and more volume (steps of 0.02 in ln V), and the shape and atoms relaxed, the pressure changes by +0.80 and −0.71 GPa, which is a bulk modulus of 37.8 GPa. Each 1% of volume changes a by 0.24% and c by 0.53%.", "The r²SCAN+rVV10 gap changes by +12 meV when squeezed and by −13 meV when stretched, so dE/d ln V is −0.63 eV and dE/dP is 16.6 meV per GPa.", "The gap stays direct, so the least direct gap has nearly the same slope.", "A slope of under 1 eV in the volume is within the method's error, so even its sign is unsure."]}, "run_times": {"this_property": ["r²SCAN+rVV10 relaxation in a fixed cell, 5 runs (7 atoms, 200 k-points): from 10 s (2 steps) to 18 s (4 steps) on 16 vCPUs (Intel Xeon), summing to 70 s.", "r²SCAN+rVV10 single point with band energies, 3 runs (7 atoms, 4×4×4 k-mesh, bands at 44 k-points): 14 to 20 s each on 4 vCPUs (Intel Xeon), summing to 54 s.", "Together these used 22 vCPU-minutes."]}}